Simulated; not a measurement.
{"series": "NH₃ splitting across the bonds of amorphous SrTiO₃", "what_changes": "the bond", "about": "These values are gathered from the members' own records, and the series may have further members that aren't given here. A pair of members is compared in the methods that have both. The methods disagree on it if two put it in opposite orders, each by more than any stated margin, and it's otherwise too close to tell if one is within that margin. Signs are counted likewise. A percentage is null where the mean size is within the margin. Agreement between methods doesn't show that they're right.", "quantities": [{"quantity": "the lowest top over the free gas, in eV", "methods_and_checks": ["Plane-wave PAW DFT in VASP 6.6.1, at Γ, in periodic amorphous cells with no surface, which a learned potential quenched or annealed and DFT relaxed. The learned potential PET-MAD searched the bonds, and r²SCAN+rVV10 repeated a few. The other methods are single points at its structures. A molecule H–Y splits across a bond M–X, to give M–Y and X–H. It reacts, with no second one to help it, and energies have no zero-point term. A top is a path's highest saddle, and its barrier counts from the lowest minimum found before it, inside the film. A lowest value is among the few bonds that DFT repeated, and a typical one is a mean over about three near the potential's median. Energies over the free gas include the strain of making room in a cell of fixed volume, which a surface would spare, and which can outweigh the bonds' own energies in a dense film or for a large molecule. At a metal, Y usually ends among several cations, of which M is only one and needn't be the nearest, so a film's different bonds can give much the same products. In a silicate X may have no second Si, so that the reaction there cuts no bridge between two Si. These reactions missed our thin check against measurements: the lowest energies of reaction were about 1.1 eV (530%) too low, the measured ones lay between our lowest and typical ones, and one of three orders was wrong. In small molecules all four functionals put such tops about 0.2 eV (15%) under CCSD(T)'s, so their agreement doesn't bound the error. A typical value is also unsure by about 0.2 eV (11 to 27%), from the choice of bonds. In films with a metal, a harder search moved values by up to 0.4 eV (about half their size), and a large molecule's typical ones by far more."], "members": [{"member": "Sr–O", "note": "M and X stay bonded.", "r²SCAN+rVV10": 0.17, "r²SCAN": 0.5, "rev-vdW-DF2": 0.35, "PBE0-D3(BJ)": 0.17}, {"member": "Ti–O", "note": "M and X stay bonded.", "r²SCAN+rVV10": 0.12, "r²SCAN": 0.42, "rev-vdW-DF2": 0.31, "PBE0-D3(BJ)": 0.0}], "agreement": {"margin": 0.1, "all methods": {"on_each_member's_sign": {"agree": 1, "disagree": 0, "too_close_to_tell": 1}, "on_each_pair's_order": {"agree": 0, "disagree": 0, "too_close_to_tell": 1}}, "r²SCAN against r²SCAN+rVV10": {"on_each_member's_sign": {"agree": 2, "disagree": 0}, "on_each_pair's_order": {"agree": 0, "disagree": 0, "too_close_to_tell": 1}, "mean_difference": 0.315, "mean_absolute_difference_as_percent_of_the_mean_size": 217.2, "mean_absolute_difference_in_changes_between_members_as_percent_of_their_mean_size": null}, "rev-vdW-DF2 against r²SCAN+rVV10": {"on_each_member's_sign": {"agree": 2, "disagree": 0}, "on_each_pair's_order": {"agree": 0, "disagree": 0, "too_close_to_tell": 1}, "mean_difference": 0.185, "mean_absolute_difference_as_percent_of_the_mean_size": 127.6, "mean_absolute_difference_in_changes_between_members_as_percent_of_their_mean_size": null}, "PBE0-D3(BJ) against r²SCAN+rVV10": {"on_each_member's_sign": {"agree": 1, "disagree": 0, "too_close_to_tell": 1}, "on_each_pair's_order": {"agree": 0, "disagree": 0, "too_close_to_tell": 1}, "mean_difference": -0.06, "mean_absolute_difference_as_percent_of_the_mean_size": 41.4, "mean_absolute_difference_in_changes_between_members_as_percent_of_their_mean_size": null}}}, {"quantity": "the barrier at the bond with the lowest top, in eV", "methods_and_checks": ["Plane-wave PAW DFT in VASP 6.6.1, at Γ, in periodic amorphous cells with no surface, which a learned potential quenched or annealed and DFT relaxed. The learned potential PET-MAD searched the bonds, and r²SCAN+rVV10 repeated a few. The other methods are single points at its structures. A molecule H–Y splits across a bond M–X, to give M–Y and X–H. It reacts, with no second one to help it, and energies have no zero-point term. A top is a path's highest saddle, and its barrier counts from the lowest minimum found before it, inside the film. A lowest value is among the few bonds that DFT repeated, and a typical one is a mean over about three near the potential's median. Energies over the free gas include the strain of making room in a cell of fixed volume, which a surface would spare, and which can outweigh the bonds' own energies in a dense film or for a large molecule. At a metal, Y usually ends among several cations, of which M is only one and needn't be the nearest, so a film's different bonds can give much the same products. In a silicate X may have no second Si, so that the reaction there cuts no bridge between two Si. These reactions missed our thin check against measurements: the lowest energies of reaction were about 1.1 eV (530%) too low, the measured ones lay between our lowest and typical ones, and one of three orders was wrong. In small molecules all four functionals put such tops about 0.2 eV (15%) under CCSD(T)'s, so their agreement doesn't bound the error. A typical value is also unsure by about 0.2 eV (11 to 27%), from the choice of bonds. In films with a metal, a harder search moved values by up to 0.4 eV (about half their size), and a large molecule's typical ones by far more."], "members": [{"member": "Sr–O", "note": "M and X stay bonded.", "r²SCAN+rVV10": 0.54, "r²SCAN": 0.54, "rev-vdW-DF2": 0.54, "PBE0-D3(BJ)": 0.53}, {"member": "Ti–O", "note": "M and X stay bonded.", "r²SCAN+rVV10": 0.17, "r²SCAN": 0.17, "rev-vdW-DF2": 0.18, "PBE0-D3(BJ)": 0.18}], "agreement": {"margin": 0.1, "all methods": {"on_each_member's_sign": {"agree": 2, "disagree": 0}, "on_each_pair's_order": {"agree": 1, "disagree": 0}}, "r²SCAN against r²SCAN+rVV10": {"on_each_member's_sign": {"agree": 2, "disagree": 0}, "on_each_pair's_order": {"agree": 1, "disagree": 0}, "mean_difference": 0.0, "mean_absolute_difference_as_percent_of_the_mean_size": 0.0, "mean_absolute_difference_in_changes_between_members_as_percent_of_their_mean_size": 0.0}, "rev-vdW-DF2 against r²SCAN+rVV10": {"on_each_member's_sign": {"agree": 2, "disagree": 0}, "on_each_pair's_order": {"agree": 1, "disagree": 0}, "mean_difference": 0.005, "mean_absolute_difference_as_percent_of_the_mean_size": 1.4, "mean_absolute_difference_in_changes_between_members_as_percent_of_their_mean_size": 2.7}, "PBE0-D3(BJ) against r²SCAN+rVV10": {"on_each_member's_sign": {"agree": 2, "disagree": 0}, "on_each_pair's_order": {"agree": 1, "disagree": 0}, "mean_difference": 0.0, "mean_absolute_difference_as_percent_of_the_mean_size": 2.8, "mean_absolute_difference_in_changes_between_members_as_percent_of_their_mean_size": 5.4}}}, {"quantity": "the lowest energy of reaction, in eV", "methods_and_checks": ["Plane-wave PAW DFT in VASP 6.6.1, at Γ, in periodic amorphous cells with no surface, which a learned potential quenched or annealed and DFT relaxed. The learned potential PET-MAD searched the bonds, and r²SCAN+rVV10 repeated a few. The other methods are single points at its structures. A molecule H–Y splits across a bond M–X, to give M–Y and X–H. It reacts, with no second one to help it, and energies have no zero-point term. A top is a path's highest saddle, and its barrier counts from the lowest minimum found before it, inside the film. A lowest value is among the few bonds that DFT repeated, and a typical one is a mean over about three near the potential's median. Energies over the free gas include the strain of making room in a cell of fixed volume, which a surface would spare, and which can outweigh the bonds' own energies in a dense film or for a large molecule. At a metal, Y usually ends among several cations, of which M is only one and needn't be the nearest, so a film's different bonds can give much the same products. In a silicate X may have no second Si, so that the reaction there cuts no bridge between two Si. These reactions missed our thin check against measurements: the lowest energies of reaction were about 1.1 eV (530%) too low, the measured ones lay between our lowest and typical ones, and one of three orders was wrong. In small molecules all four functionals put such tops about 0.2 eV (15%) under CCSD(T)'s, so their agreement doesn't bound the error. A typical value is also unsure by about 0.2 eV (11 to 27%), from the choice of bonds. In films with a metal, a harder search moved values by up to 0.4 eV (about half their size), and a large molecule's typical ones by far more."], "members": [{"member": "Sr–O", "note": "M and X stay bonded.", "r²SCAN+rVV10": -0.15, "r²SCAN": 0.19, "rev-vdW-DF2": 0.08, "PBE0-D3(BJ)": -0.12}, {"member": "Ti–O", "note": "M and X stay bonded.", "r²SCAN+rVV10": -0.09, "r²SCAN": 0.22, "rev-vdW-DF2": 0.16, "PBE0-D3(BJ)": -0.23}], "agreement": {"margin": 0.1, "all methods": {"on_each_member's_sign": {"agree": 0, "disagree": 2}, "on_each_pair's_order": {"agree": 0, "disagree": 0, "too_close_to_tell": 1}}, "r²SCAN against r²SCAN+rVV10": {"on_each_member's_sign": {"agree": 0, "disagree": 1, "too_close_to_tell": 1}, "on_each_pair's_order": {"agree": 0, "disagree": 0, "too_close_to_tell": 1}, "mean_difference": 0.325, "mean_absolute_difference_as_percent_of_the_mean_size": 270.8, "mean_absolute_difference_in_changes_between_members_as_percent_of_their_mean_size": null}, "rev-vdW-DF2 against r²SCAN+rVV10": {"on_each_member's_sign": {"agree": 0, "disagree": 0, "too_close_to_tell": 2}, "on_each_pair's_order": {"agree": 0, "disagree": 0, "too_close_to_tell": 1}, "mean_difference": 0.24, "mean_absolute_difference_as_percent_of_the_mean_size": 200.0, "mean_absolute_difference_in_changes_between_members_as_percent_of_their_mean_size": null}, "PBE0-D3(BJ) against r²SCAN+rVV10": {"on_each_member's_sign": {"agree": 1, "disagree": 0, "too_close_to_tell": 1}, "on_each_pair's_order": {"agree": 0, "disagree": 0, "too_close_to_tell": 1}, "mean_difference": -0.055, "mean_absolute_difference_as_percent_of_the_mean_size": 70.8, "mean_absolute_difference_in_changes_between_members_as_percent_of_their_mean_size": null}}}, {"quantity": "a typical top over the free gas, in eV", "methods_and_checks": ["Plane-wave PAW DFT in VASP 6.6.1, at Γ, in periodic amorphous cells with no surface, which a learned potential quenched or annealed and DFT relaxed. The learned potential PET-MAD searched the bonds, and r²SCAN+rVV10 repeated a few. The other methods are single points at its structures. A molecule H–Y splits across a bond M–X, to give M–Y and X–H. It reacts, with no second one to help it, and energies have no zero-point term. A top is a path's highest saddle, and its barrier counts from the lowest minimum found before it, inside the film. A lowest value is among the few bonds that DFT repeated, and a typical one is a mean over about three near the potential's median. Energies over the free gas include the strain of making room in a cell of fixed volume, which a surface would spare, and which can outweigh the bonds' own energies in a dense film or for a large molecule. At a metal, Y usually ends among several cations, of which M is only one and needn't be the nearest, so a film's different bonds can give much the same products. In a silicate X may have no second Si, so that the reaction there cuts no bridge between two Si. These reactions missed our thin check against measurements: the lowest energies of reaction were about 1.1 eV (530%) too low, the measured ones lay between our lowest and typical ones, and one of three orders was wrong. In small molecules all four functionals put such tops about 0.2 eV (15%) under CCSD(T)'s, so their agreement doesn't bound the error. A typical value is also unsure by about 0.2 eV (11 to 27%), from the choice of bonds. In films with a metal, a harder search moved values by up to 0.4 eV (about half their size), and a large molecule's typical ones by far more."], "members": [{"member": "Sr–O", "note": "It's over 3 bonds. M and X stay bonded at 2 of them.", "r²SCAN+rVV10": 1.63, "r²SCAN": 1.95, "rev-vdW-DF2": 1.78, "PBE0-D3(BJ)": 1.6}, {"member": "Ti–O", "note": "It's over 3 bonds. M and X stay bonded at 3 of them.", "r²SCAN+rVV10": 1.85, "r²SCAN": 2.16, "rev-vdW-DF2": 2.04, "PBE0-D3(BJ)": 1.78}], "agreement": {"margin": 0.1, "all methods": {"on_each_member's_sign": {"agree": 2, "disagree": 0}, "on_each_pair's_order": {"agree": 1, "disagree": 0}}, "r²SCAN against r²SCAN+rVV10": {"on_each_member's_sign": {"agree": 2, "disagree": 0}, "on_each_pair's_order": {"agree": 1, "disagree": 0}, "mean_difference": 0.315, "mean_absolute_difference_as_percent_of_the_mean_size": 18.1, "mean_absolute_difference_in_changes_between_members_as_percent_of_their_mean_size": 4.5}, "rev-vdW-DF2 against r²SCAN+rVV10": {"on_each_member's_sign": {"agree": 2, "disagree": 0}, "on_each_pair's_order": {"agree": 1, "disagree": 0}, "mean_difference": 0.17, "mean_absolute_difference_as_percent_of_the_mean_size": 9.8, "mean_absolute_difference_in_changes_between_members_as_percent_of_their_mean_size": 18.2}, "PBE0-D3(BJ) against r²SCAN+rVV10": {"on_each_member's_sign": {"agree": 2, "disagree": 0}, "on_each_pair's_order": {"agree": 1, "disagree": 0}, "mean_difference": -0.05, "mean_absolute_difference_as_percent_of_the_mean_size": 2.9, "mean_absolute_difference_in_changes_between_members_as_percent_of_their_mean_size": 18.2}}}, {"quantity": "a typical energy of reaction, in eV", "methods_and_checks": ["Plane-wave PAW DFT in VASP 6.6.1, at Γ, in periodic amorphous cells with no surface, which a learned potential quenched or annealed and DFT relaxed. The learned potential PET-MAD searched the bonds, and r²SCAN+rVV10 repeated a few. The other methods are single points at its structures. A molecule H–Y splits across a bond M–X, to give M–Y and X–H. It reacts, with no second one to help it, and energies have no zero-point term. A top is a path's highest saddle, and its barrier counts from the lowest minimum found before it, inside the film. A lowest value is among the few bonds that DFT repeated, and a typical one is a mean over about three near the potential's median. Energies over the free gas include the strain of making room in a cell of fixed volume, which a surface would spare, and which can outweigh the bonds' own energies in a dense film or for a large molecule. At a metal, Y usually ends among several cations, of which M is only one and needn't be the nearest, so a film's different bonds can give much the same products. In a silicate X may have no second Si, so that the reaction there cuts no bridge between two Si. These reactions missed our thin check against measurements: the lowest energies of reaction were about 1.1 eV (530%) too low, the measured ones lay between our lowest and typical ones, and one of three orders was wrong. In small molecules all four functionals put such tops about 0.2 eV (15%) under CCSD(T)'s, so their agreement doesn't bound the error. A typical value is also unsure by about 0.2 eV (11 to 27%), from the choice of bonds. In films with a metal, a harder search moved values by up to 0.4 eV (about half their size), and a large molecule's typical ones by far more."], "members": [{"member": "Sr–O", "note": "It's over 3 bonds. M and X stay bonded at 2 of them.", "r²SCAN+rVV10": 1.2, "r²SCAN": 1.52, "rev-vdW-DF2": 1.37, "PBE0-D3(BJ)": 1.16}, {"member": "Ti–O", "note": "It's over 3 bonds. M and X stay bonded at 3 of them.", "r²SCAN+rVV10": 1.2, "r²SCAN": 1.51, "rev-vdW-DF2": 1.44, "PBE0-D3(BJ)": 1.1}], "agreement": {"margin": 0.1, "all methods": {"on_each_member's_sign": {"agree": 2, "disagree": 0}, "on_each_pair's_order": {"agree": 0, "disagree": 0, "too_close_to_tell": 1}}, "r²SCAN against r²SCAN+rVV10": {"on_each_member's_sign": {"agree": 2, "disagree": 0}, "on_each_pair's_order": {"agree": 0, "disagree": 0, "too_close_to_tell": 1}, "mean_difference": 0.315, "mean_absolute_difference_as_percent_of_the_mean_size": 26.3, "mean_absolute_difference_in_changes_between_members_as_percent_of_their_mean_size": null}, "rev-vdW-DF2 against r²SCAN+rVV10": {"on_each_member's_sign": {"agree": 2, "disagree": 0}, "on_each_pair's_order": {"agree": 0, "disagree": 0, "too_close_to_tell": 1}, "mean_difference": 0.205, "mean_absolute_difference_as_percent_of_the_mean_size": 17.1, "mean_absolute_difference_in_changes_between_members_as_percent_of_their_mean_size": null}, "PBE0-D3(BJ) against r²SCAN+rVV10": {"on_each_member's_sign": {"agree": 2, "disagree": 0}, "on_each_pair's_order": {"agree": 0, "disagree": 0, "too_close_to_tell": 1}, "mean_difference": -0.07, "mean_absolute_difference_as_percent_of_the_mean_size": 5.8, "mean_absolute_difference_in_changes_between_members_as_percent_of_their_mean_size": null}}}]}